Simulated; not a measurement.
{"material": "amorphous SiO₂/largely crystalline HfO₂ with an oxide layer of 75% Sn and 25% Ti", "family": "dipole layers between amorphous silica and largely crystalline hafnia", "design": {"dopant": "Ti", "codopant": "Sn", "share": 75}, "added_cations_1e14_per_cm2": {"Sn": 5.44, "Ti": 1.81}, "method": "Learned potentials made this structure. NEP89 quenched the two films, and PET-MAD relaxed them, and then, with every mass set to 25 u, melted the middle of the stack at 5000 K, held it at 3200 K for 4.5 ps, cooled it to 1400 K in 9 ps and then to 100 K, and relaxed it. r²SCAN at 500 eV (PAW, Γ point, dipole correction) then relaxed it for up to 12 steps, towards 0.12 eV/Å. Atoms tagged 0 stayed where the potentials put them, and those tagged 2 moved as one body. The undoped stacks' and crystalline oxides' values were calculated beforehand in the DFT code, with the same PAW files. A threshold shift is the vacuum step of a blank, which is the same stack with a layer of HfO₂, less this stack's.", "check_against_measurements": "This method missed its check: for six elements, differences between mean shifts were 0.32 V off, where 0.25 was allowed and predicting no change gives 0.44. That supports a large change's direction, and not its size. The other quantities are unchecked. No measured shift was compared for Sn. Measured with Ti alone, in other stacks: about +0.25 V for 1 nm of its oxide (Maeng et al., Applied Physics Letters 96, 082905, 2010).", "limits": "There is no silicon channel, gate metal or fixed charge, and the layer was put at the interface by hand. The potentials have no explicit long-range electrostatics. PET-MAD's energies favour large dipoles more than r²SCAN's do, so it probably exaggerates differences between layers. The slab's free faces can set its gap. The melt's height is fixed by an assumed volume for each oxide, which the added thickness mostly repeats.", "note": "This is one small glass. Its step scatters from glass to glass by 0.6 to 1.2 V, depending on the layer, so only the mean of many is a prediction. A state's shares are as the DFT code divides it among the atoms, and another division would give other shares.", "zero_of_the_shifts": "The blank only adds HfO₂ to HfO₂, which should shift nothing, yet its vacuum step lies 0.26 ± 0.05 V from that of the stack with no layer, for an unknown cause. So the zero of these shifts is unsure by about that much, and those from the blank were mostly more negative than the measured ones. This layer's mean shift is negative from the blank and positive from the stack with no layer, so the calculation doesn't show which way it moves a threshold.", "threshold_shift_of_all_cells_V": {"mean": -0.177, "standard_error": 0.064, "cells": 120, "mean_from_the_stack_with_no_layer": 0.059}, "r2SCAN": {"vacuum_step_hafnia_less_silica_eV": -2.539, "slab_gap_eV": 2.028, "highest_filled_state_shares": {"Si": 0.02, "O": 0.96, "Hf": 0.0, "Sn": 0.02, "Ti": 0.0}, "lowest_empty_state_shares": {"Si": 0.01, "O": 0.41, "Hf": 0.15, "Sn": 0.19, "Ti": 0.25}, "threshold_shift_V": 0.673, "largest_force_left_eV_per_angstrom": 0.519, "dopants": {"Sn": {"effective_coordination_number": 4.91, "oxygen_bond_angstrom": 2.059, "share_of_its_oxygens_on_Si": 0.32, "share_of_its_oxygens_on_Hf": 0.61}, "Ti": {"effective_coordination_number": 4.18, "oxygen_bond_angstrom": 1.855, "share_of_its_oxygens_on_Si": 0.44, "share_of_its_oxygens_on_Hf": 0.44}}, "Si_O_Si_bridges": 40, "oxygens_on_one_Si": 16, "O_O_bonds": 1}, "structure_from_the_learned_potentials": {"cell_angstrom": [10.5, 10.5, 29.0], "elements": "Si O O O O Si O Si O O O O O O O O Si O O O O Si Si O Si Si Si Si O O O O O O O O O Si O O O Si Si O O O Si O Si Si Si Si O O Si O O O O O O O Si Si O O Si Si O Si O O O O O O O Hf O O O O O O Hf Hf Hf Hf Hf Hf Hf O O Hf Hf Hf Hf Hf Hf Hf Hf Hf Hf O O O O O Hf O O O Hf O O Hf O O O O O O O O O O O O O Hf O O Hf O O O O O Hf O O O O O Sn O O O O Sn O O Sn O O O Sn O O O O O Sn Sn O Ti O Ti", "tags": "000001100110010111111111100010001000000110111110011101001001010011111110221112121112121112222121111112212212211121221112221222122211222211122112111111111111111111111111", "positions_angstrom": [[9.438, 1.567, 7.211], [3.667, 6.087, 7.371], [10.252, 8.343, 5.591], [7.912, 2.169, 7.364], [0.241, 3.894, 8.492], [9.933, 9.213, 11.644], [3.709, 3.235, 11.908], [0.986, 3.529, 7.119], [6.335, 0.138, 7.126], [6.428, 5.668, 11.636], [3.154, 9.762, 12.199], [3.45, 8.221, 8.894], [4.907, 9.695, 5.234], [1.625, 1.844, 10.644], [9.073, 8.654, 8.09], [0.341, 5.89, 12.658], [1.256, 6.867, 11.709], [8.846, 1.749, 16.62], [1.114, 6.173, 10.21], [4.206, 3.375, 10.524], [2.811, 7.065, 12.11], [5.994, 6.899, 10.681], [7.73, 9.227, 13.928], [8.777, 9.42, 12.738], [10.468, 5.165, 9.522], [6.342, 1.71, 7.481], [2.511, 9.424, 8.304], [1.383, 8.343, 5.794], [7.346, 7.649, 14.125], [2.467, 2.821, 7.241], [5.47, 8.047, 7.174], [5.261, 2.635, 6.665], [8.096, 4.131, 18.068], [9.355, 0.16, 6.43], [1.267, 4.969, 6.445], [10.402, 2.577, 6.355], [9.43, 6.233, 8.831], [3.481, 10.419, 5.646], [10.253, 1.352, 8.605], [1.68, 10.159, 9.421], [5.153, 6.373, 9.397], [2.72, 5.62, 6.124], [6.204, 4.208, 15.302], [9.84, 4.348, 10.764], [5.987, 2.008, 9.027], [5.184, 7.987, 11.568], [9.992, 4.506, 12.363], [7.583, 8.795, 5.845], [6.082, 9.27, 6.31], [5.522, 2.331, 10.533], [3.839, 8.327, 12.466], [8.75, 7.62, 9.28], [2.229, 6.995, 5.36], [0.719, 8.381, 12.21], [9.071, 9.065, 6.502], [2.196, 9.582, 5.075], [1.657, 2.009, 16.106], [1.453, 8.596, 7.4], [3.56, 4.339, 5.458], [7.25, 7.559, 9.864], [3.37, 10.364, 7.286], [9.556, 8.15, 10.532], [4.518, 7.212, 8.183], [3.714, 2.834, 6.144], [10.182, 0.158, 11.0], [0.322, 3.343, 13.096], [2.12, 0.697, 15.18], [6.925, 4.301, 12.354], [2.836, 4.358, 14.7], [0.646, 0.834, 9.878], [6.75, 3.059, 11.338], [3.457, 1.497, 5.215], [0.292, 9.85, 21.898], [3.796, 2.076, 22.106], [5.476, 6.002, 20.097], [2.182, 1.539, 13.751], [0.196, 3.651, 18.21], [7.295, 0.603, 23.487], [9.092, 0.809, 20.163], [7.291, 9.849, 21.9], [2.052, 6.045, 19.927], [7.127, 6.669, 18.237], [2.042, 3.487, 20.155], [5.543, 7.01, 23.918], [7.273, 5.016, 19.766], [3.794, 0.602, 23.486], [7.082, 6.873, 15.871], [7.327, 10.304, 19.876], [1.995, 7.528, 18.506], [2.043, 8.441, 22.383], [9.044, 3.194, 22.402], [9.042, 4.568, 23.872], [2.045, 1.753, 23.922], [9.099, 7.618, 18.579], [5.544, 8.44, 22.382], [0.298, 10.157, 19.818], [1.901, 2.253, 18.364], [5.459, 2.039, 18.028], [3.362, 5.383, 16.292], [3.771, 4.827, 19.69], [3.701, 10.276, 19.807], [7.293, 5.86, 23.497], [3.793, 5.86, 23.496], [5.739, 8.77, 20.178], [9.043, 7.009, 23.918], [5.542, 9.814, 23.849], [3.676, 8.826, 18.39], [2.041, 4.568, 23.871], [5.545, 3.192, 22.403], [6.097, 3.933, 13.727], [7.956, 9.398, 18.1], [2.189, 7.01, 16.438], [0.293, 5.859, 23.496], [0.266, 1.067, 18.315], [3.792, 4.6, 21.917], [0.294, 0.603, 23.486], [7.316, 1.42, 18.532], [2.008, 0.83, 20.015], [8.986, 6.093, 20.018], [0.292, 4.601, 21.916], [5.543, 4.568, 23.871], [7.294, 4.602, 21.916], [1.982, 8.75, 20.264], [0.294, 2.078, 22.107], [9.046, 9.813, 23.85], [2.042, 7.009, 23.916], [3.905, 6.282, 18.172], [3.794, 7.324, 22.101], [0.292, 7.323, 22.099], [9.044, 8.439, 22.383], [1.104, 9.972, 15.219], [9.051, 3.524, 20.307], [2.045, 3.192, 22.402], [9.044, 1.752, 23.924], [7.293, 7.323, 22.1], [7.296, 2.078, 22.108], [5.687, 8.175, 16.598], [3.137, 3.973, 17.792], [0.284, 4.92, 19.857], [5.546, 1.753, 23.925], [2.045, 9.815, 23.851], [0.178, 6.202, 18.217], [9.046, 8.753, 20.286], [3.789, 9.848, 21.898], [5.357, 7.598, 18.628], [3.646, 1.243, 18.189], [5.671, 3.14, 16.35], [6.362, 10.074, 13.835], [4.145, 8.21, 14.081], [9.135, 2.294, 18.624], [8.451, 4.53, 12.867], [6.053, 0.43, 16.568], [9.479, 4.915, 16.801], [8.439, 9.643, 15.347], [7.683, 4.88, 15.588], [0.334, 8.751, 18.274], [5.042, 9.593, 15.246], [9.002, 6.913, 16.519], [5.46, 0.749, 19.879], [5.331, 5.601, 15.678], [5.509, 3.533, 19.555], [4.964, 0.984, 11.2], [0.731, 8.001, 14.977], [3.096, 1.252, 11.887], [0.336, 4.475, 15.537], [7.883, 0.254, 16.699], [3.585, 0.27, 15.628], [1.384, 3.314, 14.592]]}, "structure_after_r2SCAN": {"cell_angstrom": [10.5, 10.5, 29.0], "elements": "Si O O O O Si O Si O O O O O O O O Si O O O O Si Si O Si Si Si Si O O O O O O O O O Si O O O Si Si O O O Si O Si Si Si Si O O Si O O O O O O O Si Si O O Si Si O Si O O O O O O O Hf O O O O O O Hf Hf Hf Hf Hf Hf Hf O O Hf Hf Hf Hf Hf Hf Hf Hf Hf Hf O O O O O Hf O O O Hf O O Hf O O O O O O O O O O O O O Hf O O Hf O O O O O Hf O O O O O Sn O O O O Sn O O Sn O O O Sn O O O O O Sn Sn O Ti O Ti", "tags": "000001100110010111111111100010001000000110111110011101001001010011111110221112121112121112222121111112212212211121221112221222122211222211122112111111111111111111111111", "positions_angstrom": [[9.438, 1.567, 7.211], [3.667, 6.087, 7.371], [10.252, 8.343, 5.591], [7.912, 2.169, 7.364], [0.241, 3.894, 8.492], [9.985, 9.179, 11.559], [3.77, 3.127, 12.003], [0.986, 3.529, 7.119], [6.335, 0.138, 7.126], [6.556, 5.592, 11.552], [3.249, 9.719, 12.209], [3.45, 8.221, 8.894], [4.907, 9.695, 5.234], [1.602, 1.806, 10.71], [9.073, 8.654, 8.09], [0.407, 5.971, 12.566], [1.356, 6.871, 11.577], [9.172, 1.489, 16.525], [1.196, 6.16, 10.102], [4.277, 3.358, 10.628], [2.888, 7.035, 12.088], [6.019, 6.808, 10.628], [7.937, 9.016, 13.856], [9.115, 9.4, 12.881], [10.5, 5.179, 9.48], [6.342, 1.71, 7.481], [2.511, 9.424, 8.304], [1.383, 8.343, 5.794], [7.587, 7.432, 13.91], [2.467, 2.821, 7.241], [5.47, 8.047, 7.174], [5.261, 2.635, 6.665], [8.467, 4.023, 17.984], [9.355, 0.16, 6.43], [1.267, 4.969, 6.445], [10.402, 2.577, 6.355], [9.43, 6.233, 8.831], [3.481, 10.419, 5.646], [10.253, 1.352, 8.605], [1.708, 10.183, 9.421], [5.062, 6.325, 9.42], [2.72, 5.62, 6.124], [6.556, 4.192, 15.276], [9.915, 4.368, 10.737], [5.982, 2.021, 9.022], [5.289, 7.906, 11.591], [10.128, 4.547, 12.32], [7.583, 8.795, 5.845], [6.082, 9.27, 6.31], [5.57, 2.301, 10.546], [3.931, 8.28, 12.421], [8.703, 7.603, 9.254], [2.229, 6.995, 5.36], [0.869, 8.414, 11.836], [9.071, 9.065, 6.502], [2.196, 9.582, 5.075], [2.066, 2.01, 16.118], [1.453, 8.596, 7.4], [3.56, 4.339, 5.458], [7.162, 7.475, 9.675], [3.37, 10.364, 7.286], [9.301, 8.111, 10.631], [4.518, 7.212, 8.183], [3.714, 2.834, 6.144], [10.109, 0.119, 10.892], [0.559, 3.438, 13.026], [2.524, 0.722, 15.191], [7.073, 4.248, 12.306], [3.141, 4.274, 14.676], [0.642, 0.833, 9.866], [6.838, 2.976, 11.338], [3.457, 1.497, 5.215], [0.648, 9.761, 21.832], [4.152, 1.987, 22.04], [5.848, 5.923, 20.043], [2.175, 1.428, 13.736], [0.551, 3.538, 18.146], [7.651, 0.515, 23.421], [9.431, 0.713, 20.08], [7.647, 9.761, 21.834], [2.402, 5.935, 19.876], [7.476, 6.586, 18.165], [2.394, 3.385, 20.106], [5.899, 6.922, 23.852], [7.622, 4.906, 19.697], [4.15, 0.513, 23.419], [7.48, 6.9, 15.772], [7.654, 10.235, 19.824], [2.339, 7.417, 18.467], [2.399, 8.352, 22.316], [9.4, 3.105, 22.336], [9.398, 4.479, 23.805], [2.401, 1.665, 23.856], [9.45, 7.514, 18.541], [5.9, 8.352, 22.316], [0.645, 10.065, 19.754], [2.266, 2.142, 18.311], [5.771, 1.951, 17.962], [3.755, 5.224, 16.268], [4.145, 4.73, 19.658], [4.052, 10.16, 19.723], [7.649, 5.771, 23.431], [4.149, 5.772, 23.43], [6.062, 8.685, 20.097], [9.399, 6.92, 23.851], [5.898, 9.726, 23.783], [4.023, 8.717, 18.299], [2.397, 4.479, 23.805], [5.9, 3.104, 22.337], [6.313, 3.908, 13.724], [8.258, 9.287, 18.083], [2.583, 6.858, 16.407], [0.649, 5.771, 23.429], [0.614, 0.969, 18.258], [4.147, 4.512, 21.851], [0.65, 0.515, 23.419], [7.647, 1.34, 18.459], [2.366, 0.724, 19.955], [9.333, 5.985, 19.955], [0.648, 4.513, 21.85], [5.899, 4.48, 23.805], [7.65, 4.513, 21.85], [2.362, 8.649, 20.204], [0.65, 1.99, 22.041], [9.402, 9.724, 23.784], [2.398, 6.921, 23.85], [4.258, 6.172, 18.15], [4.15, 7.235, 22.034], [0.648, 7.234, 22.033], [9.4, 8.35, 22.316], [1.819, 9.86, 15.598], [9.398, 3.414, 20.233], [2.401, 3.104, 22.336], [9.4, 1.664, 23.858], [7.649, 7.234, 22.033], [7.651, 1.989, 22.042], [5.961, 8.097, 16.5], [3.579, 3.82, 17.784], [0.638, 4.795, 19.789], [5.902, 1.664, 23.858], [2.4, 9.726, 23.785], [0.534, 6.092, 18.169], [9.395, 8.661, 20.236], [4.145, 9.76, 21.831], [5.707, 7.5, 18.534], [3.977, 1.077, 18.078], [6.074, 3.11, 16.345], [6.586, 9.889, 13.773], [4.154, 8.208, 14.093], [9.48, 2.179, 18.515], [8.597, 4.471, 12.833], [6.312, 0.328, 16.576], [9.815, 4.886, 16.745], [8.449, 9.213, 15.409], [8.035, 4.868, 15.527], [0.678, 8.638, 18.261], [5.269, 9.547, 15.205], [9.386, 6.855, 16.469], [5.789, 0.669, 19.815], [5.68, 5.567, 15.676], [5.882, 3.437, 19.55], [4.992, 0.925, 11.149], [1.612, 7.99, 14.808], [3.124, 1.202, 11.845], [0.642, 4.367, 15.505], [8.136, 0.066, 16.661], [4.111, 0.553, 15.18], [1.658, 3.273, 14.478]]}, "run_times": ["melt and quench of 2 cells with the learned potential PET-MAD, 64 runs (168 atoms): 2,033 to 5,583 s each on 4 vCPUs (AMD EPYC, Intel Xeon).", "r²SCAN relaxation, 127 runs (168 atoms): 109 to 1,089 s each on 16 vCPUs (AMD EPYC, Intel Xeon).", "HSE06 single point, 3 runs (168 atoms): 490 to 1,494 s each on 16 vCPUs (AMD EPYC, Intel Xeon)."]}